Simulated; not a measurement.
{"fragment": "TaH3(NH3)Cp2", "formula": "TaC10H16N", "abbreviations": {"Cp": "cyclopentadienyl, C5H5"}, "face": "ε-TaN(10-11)", "about": "Part of a network of reactions for the thermal atomic layer deposition of TaN on itself. The slab was cut from the crystal at rev-vdW-DF2's lattice (a = 5.210, c = 2.913 Å), and is 9.2 Å thick, with its lowest 58% of atoms held and N outermost. In rev-vdW-DF2 it had the lowest surface energy of 12 endings with the film's own formula, of 4 low-index faces that aren't polar, each in its smallest cell. In rev-vdW-DF2's tests of this slab with Cl, CO and an adatom, a finer k-mesh than the energies' moved an energy of adsorption by up to 0.02 eV (0.7%), a wider cell (where the site was the same) by 0.006 eV (0.3%), and more held layers by 0.03 eV (1.1%), where the percentages are of those energies' mean size. Vibrations are taken on a rigid slab, so by the reduced mass the stretch of a bond to one of its N, other than H's, can be a quarter or more too low. The film is taken to be this form of the crystal, though it may grow in another, or be amorphous.", "method": "Plane-wave PAW DFT. rev-vdW-DF2 made the structures and vibrations, from starts that learned potentials proposed, and r²SCAN+rVV10, optB88-vdW and RPBE are single points on those structures. optB88-vdW is close kin to rev-vdW-DF2, so their agreement shows little, and RPBE has no dispersion, so it binds large fragments too weakly. A star marks what is adsorbed. Each fragment is alone in its cell on a clean face, where a film that grows is crowded and rough. Energies are electronic, with no zero-point energy unless they say so. The slab is Ta84N84, with its lowest 98 atoms held, in a cell of 1.96 nm² by 27.5 Å, with a dipole correction. Its k-mesh is 2×2 shifted for structures and 2×2 shifted for energies, which are extrapolated from a Gaussian smearing of 0.2 eV. Each energy had a search for lower electronic states. rev-vdW-DF2's also tested for a magnet, and the other methods have spin only where it found one. Free molecules and solids were relaxed in rev-vdW-DF2 too, in cells and meshes of their own, and each method has one cutoff for them and the slab. Atoms count as bonded within 1.22 times the sum of their covalent radii plus 0.1 Å, and hollows of different stacking aren't told apart. Wavenumbers are with the slab held still, so by the reduced mass the stretch of a bond to one of its atoms is too low, by up to about half where that atom is much the lighter.", "search": "The learned potential PET-MAD relaxed 112 starts, which were made by docking it at random sites. It then tried 96 changes to the lowest. Another learned potential relaxed 144 more starts. DFT relaxed 4 of the proposed structures.", "known_errors": ["Against 9 binding energies of H, O and small molecules on Ru, Rh and Ir, derived from measurements, the mean absolute error was 0.33 eV (29% of the mean size) in rev-vdW-DF2, 0.49 (43%) in r²SCAN+rVV10, 0.33 (29%) in optB88-vdW and 0.29 (25%) in RPBE. In rev-vdW-DF2, all of them were too strong. RPBE's error is mostly that of NH₃ and two alkanes, which it binds too weakly or not at all. In rev-vdW-DF2, 7 differences between them of over 0.2 eV (0.61 on average) were 25% off, and 100% had the right sign. So rev-vdW-DF2 missed our pass mark (0.2 eV and 25%, with differences under 50% off and 85% right in sign). Trends between faces are barely tested. No measured case had a halogen, a precursor or a large ligand, or was on Mo or a compound.", "In all 26 whole reactions that were checked against tabulated enthalpies (of metal halides, carbonyls and RuO₄), all four methods put the way from the gaseous precursor to the film too far uphill, by a mean 1.6 to 1.9 eV a molecule (47% to 57% of the mean size). Their spread doesn't show this error, and how it's shared among the steps is unknown.", "A random 75 early fragments were searched again, about three times as hard and from another seed. In rev-vdW-DF2 that found a state over 0.1 eV lower (3% of a mean formation energy) in 6 of them, by at most 0.8 eV. The larger ones among them had had about 50 to 65 starts on PET-MAD, where later ones have 112."], "first_starts_that_became_something_else_on_PET-MAD": {"TaH2(NH3)Cp2* + H*": 28, "TaH(NH3)Cp2* + 2 H*": 19, "TaH2(NH3)(Cp)* + (Cp)* + H*": 7, "TaH2(CpH)(NH3)(Cp)*": 6, "others": 28}, "formation_energy_eV": {"reaction": "Ta(solid) + 10 CH4(g) + NH3(g) → TaH3(NH3)Cp2* + 13.5 H2(g)", "rev-vdW-DF2": 7.26, "r²SCAN+rVV10": 8.08, "optB88-vdW": 7.1, "RPBE": 11.44, "range": "4.34 eV, 51% of their mean size (0.98 eV without RPBE)", "signs": "agree"}, "in_rev-vdW-DF2": {"bonded": "Ta to 1 N and 1 Ta; C to 1 Ta (×2); C to 2 Ta (×2); H to 1 Ta; H to 2 Ta", "bonds_to_the_slab_Å": {"Ta1–N(s)": [2.15], "Ta1–Ta(s)": [3.0], "C12–Ta(s)": [2.48], "C16–Ta(s)": [2.3, 2.67], "C18–Ta(s)": [2.45, 2.55], "C20–Ta(s)": [2.54], "H22–Ta(s)": [1.91], "H24–Ta(s)": [2.05, 2.15]}, "own_bonds_Å": {"Ta1–C2": 2.46, "Ta1–C4": 2.42, "C2–C4": 1.42, "Ta1–C6": 2.41, "C4–C6": 1.43, "Ta1–C8": 2.46, "C6–C8": 1.42, "Ta1–C10": 2.49, "C2–C10": 1.42, "C8–C10": 1.42, "Ta1–C14": 2.3, "C12–C14": 1.53, "C14–C16": 1.56, "C16–C18": 1.51, "C12–C20": 1.38, "C18–C20": 1.44, "Ta1–H22": 1.86, "Ta1–H23": 1.77, "Ta1–H24": 2.03, "Ta1–N25": 2.3}, "bader_charge_e": -0.67, "bader_charges_e": {"Ta1": 2.07, "C2": -0.11, "C4": -0.14, "C6": -0.14, "C8": -0.14, "C10": -0.12, "C12": -0.17, "C14": -0.22, "C16": -0.43, "C18": -0.35, "C20": -0.1, "N25": -1.07}, "work_function_eV": {"clean": 4.27, "with_it": 3.56}, "d_band_centre_of_the_bonded_atoms_when_clean_eV": 0.92, "largest_move_of_a_slab_atom_Å": 0.19, "wavenumbers_cm-1": "50 56 66 102 117 131 144 165 190 219 254 260 271 296 306 308 317 360 371 536 567 592 597 625 661 664 677 721 759 766 782 801 815 824 830 832 835 857 895 899 901 909 909 953 990 1007 1009 1012 1019 1054 1061 1076 1088 1121 1126 1188 1207 1235 1249 1324 1337 1370 1372 1406 1426 1430 1454 1557 1575 1579 1796 2781 2907 3004 3026 3104 3114 3117 3127 3141 3148 3165 3273 3440", "poses_and_their_eV_above_it_on_the_structures_mesh": [["Ta to 1 N and 1 Ta; C to 1 Ta (×2); C to 2 Ta (×2); H to 1 Ta; H to 2 Ta", 0.0], ["Ta to 1 N and 1 Ta; C to 2 Ta (×2); C to 1 Ta (×3); H to 2 Ta; H to 1 Ta", 0.07], ["Ta to 1 Ta; C to 1 Ta; H to 2 Ta; H to 1 Ta (×2)", 0.31]], "structure_Å": "Ta1 0.00 0.00 1.99; C2 0.59 -0.12 4.38; H3 0.00 -0.75 5.04; C4 1.71 -0.54 3.60; H5 2.13 -1.54 3.58; C6 2.17 0.58 2.86; H7 3.02 0.61 2.17; C8 1.34 1.69 3.17; H9 1.45 2.69 2.77; C10 0.37 1.25 4.11; H11 -0.42 1.86 4.54; C12 -1.80 -2.62 2.02; H13 -2.61 -1.99 2.37; C14 -0.32 -2.27 2.16; H15 0.01 -2.60 3.18; C16 0.24 -3.30 1.13; H17 1.31 -3.54 1.24; C18 -0.72 -4.46 1.15; H19 -0.39 -5.49 1.38; C20 -1.95 -3.95 1.69; H21 -2.88 -4.53 1.70; H22 1.37 -0.81 1.02; H23 -1.39 -0.50 2.96; H24 0.74 1.26 0.58; N25 -1.68 1.57 2.00; H26 -1.43 2.52 1.70; H27 -2.14 1.63 2.91; H28 -2.41 1.25 1.32; Ta(s) 1.04 -0.36 -0.81; N(s) -0.85 -0.63 0.12; Ta(s) -1.34 -2.68 -0.42; Ta(s) 1.47 -3.57 -1.23; Ta(s) -1.05 -6.01 -0.86; Ta(s) 0.79 2.97 -0.54"}, "doubts": ["Some of these results are doubtful; see the notes after them."], "notes_on_the_results": {"doubts": ["It has a ring that lies on the slab, and holds its Ta by only one carbon, so it's well on the way to splitting.", "In DFT 1 of its 4 starts didn't stay whole, and the lowest of those became TaH4(cyclo[CCHCHCHCH])(NH3)(Cp)*, so this minimum may be a high and short-lived one, whose energy is no guide to how strongly the face binds it."]}, "run_times": ["a search for a fragment's poses with the learned potential PET-MAD (196 atoms): 2,274 s on 16 vCPUs (Intel Xeon).", "relaxations with a learned potential, and not DFT (196 atoms): 46 s on one shared H100.", "rev-vdW-DF2 relaxation of a slab, 5 runs (168 to 196 atoms): 202 to 3,060 s each on 16 vCPUs (AMD EPYC, Intel Xeon).", "a run of the DFT code that needed more memory, 3 runs (168 to 196 atoms): 312 to 813 s each on 16 vCPUs (AMD EPYC, Intel Xeon).", "rev-vdW-DF2 single point on a slab, with a search for lower electronic states, 3 runs (168 to 196 atoms): 890 to 1,270 s each on 32 vCPUs (AMD EPYC, Intel Xeon).", "r²SCAN+rVV10 single point on a slab, with a search for lower electronic states, 2 runs (168 to 196 atoms): 807 to 1,000 s each on 16 vCPUs (AMD EPYC, Intel Xeon).", "optB88-vdW single point on a slab, with a search for lower electronic states, 2 runs (168 to 196 atoms): 496 to 622 s each on 16 vCPUs (Intel Xeon).", "RPBE single point on a slab, with a search for lower electronic states, 2 runs (168 to 196 atoms): 232 to 431 s each on 16 vCPUs (Intel Xeon).", "rev-vdW-DF2 single point on a slab, with a search for lower electronic states (168 atoms): 192 s on 16 vCPUs (AMD EPYC).", "rev-vdW-DF2 force constants of an adsorbate by finite differences in the DFT code, 5 runs (196 atoms): 2,923 to 4,845 s each on 16 vCPUs (AMD EPYC, Intel Xeon)."]}